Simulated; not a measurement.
{"step": "the O vacancy + H₂ → 2 H on its cations", "site": "a vacancy of O", "place": "1.8 Å into the amorphous Al₂O₃ from interface 1, the upper As-terminated (001) face of In₀.₅Ga₀.₅As under Al₂O₃", "stack": "Al₂O₃ on As-terminated In₀.₅Ga₀.₅As(001)", "series": ["the reactions of one O vacancy (at O214, a vacancy of O) in a stack of Al₂O₃ on As-terminated In₀.₅Ga₀.₅As(001), by the reagent", "the step the O vacancy + H₂ → 2 H on its cations, at the O vacancy of amorphous Al₂O₃ in a stack of Al₂O₃ on As-terminated In₀.₅Ga₀.₅As(001), by its depth at interface 1, the upper As-terminated (001) face of In₀.₅Ga₀.₅As under Al₂O₃"], "model": "The clean cell has 247 atoms and is 11.8 × 11.7 Å in the plane. It repeats 20 Å of In₀.₅Ga₀.₅As and 12 Å of amorphous Al₂O₃, with no vacuum. The cell is a periodic stack of 20 Å of In₀.₅Ga₀.₅As(001), at its own r²SCAN lattice in the plane, and 12 Å of amorphous Al₂O₃, of about 3.2 g/cm³. The alloy is ordered, with In and Ga in alternate planes that are normal to the interface. The channel's two faces have 13 As–Al and 4 As–H bonds, and 4 As–As between their own atoms. The film has just enough oxygen to close every shell. The learned potentials NEP89 and PET-MAD melted the film and cooled it over about 110 ps, with restraints that kept the faces' chosen bonds, the layers and a small dipole, and kept it from crystallising. It was chosen from several such quenches for a clean gap and a weak field in the channel, in r²SCAN. r²SCAN made and undid 12 defects in it, to let it settle, and relaxed its atoms and its period. A real interface has many local structures, and this is only one model. Its faces' As was allowed to bond to the film's metal but not to O, which sets a large dipole. Seven As atoms there are threefold. In HSE06 the film's bands, and probably its defects' levels with them, lie 1.7 eV lower against the channel than on a cation-terminated (001) face, and the barrier for electrons is 1.1 eV in place of 2.8. Measured barriers are nearer the latter.", "method": "Plane-wave PAW DFT in our DFT code, with waves that fade out about a cutoff of 510 eV and end at 561, the one k-point (¼, ¼, ¼) and 0.01 eV of Gaussian smearing. A model of springs sketched routes for this step, with its possible partners and the sides from which they meet. A learned potential followed those, and proposed 2 routes. The meta-GGA r²SCAN took a single point at each one's top, and relaxed the ends of the lowest 1, with all atoms free in a fixed lattice. It ran a climbing-image nudged elastic band of five inner images on 1 of them. The screened hybrid HSE06 then relaxed that route's ends and band again. The values in the double range-separated hybrid HISS are single points on HSE06's structures. The values in r²SCAN+rVV10 and the GGA RPBE are single points on r²SCAN's structures. The periodic images of each stage's fitted dipole are removed by this study's own model of layered dielectrics. Every functional's start, top and end were solved with a search for lower electronic states. This is one step at one site of one model, and another mechanism can be lower. The energies have no vibrations, tunnelling or temperature.", "known_errors": "Against 10 measured activation energies of H₂'s reaction with dangling bonds and of the H's loss, with zero-point terms, HSE06 was 0.35 eV off on average (16% of their size). That missed our marks, but beat predicting no change between like cases. The others' mean misses were: HISS 0.36 eV (17%), r²SCAN 0.39 eV (18%). At the Si and Ge of a channel, its barriers counted from H₂ in the gas were on average 0.33 eV too low (21%), and its energies to free an H atom 0.48 eV too high (18%). Some of the measured barriers count from H₂ dissolved in the oxide, which could move that first error by 0.1 eV (6%) either way. Those are all in Si, SiGe, SiC or SiO₂, and no other material's, passivant's or step's energy was checked. In 162 cases drawn at random, a wider search from another seed found a top over 0.1 eV lower in r²SCAN for 11, by up to 1.05 eV (65% of its barrier). In 124 cases, VASP's r²SCAN barrier on the same structures differed by 0.01 eV on average (0.9%). A site alone was relaxed once from the clean stack's structure, with no search for lower forms. ", "notes": ["In HSE06 the program warned that an end may lie above its minimum, which would make the barrier from it too low.", "In HSE06 the path dips at least 0.06 eV under its start on that side of the top, so the barrier from that dip is higher.", "The two paths differ in whether O110–Al122 changes, so some of the functionals' spread may come from that."], "conventions": "The reaction energy is the end's less the start's. Each is this route's own local minimum, with the reactants or the products side by side, and their lowest form can lie well under it. Atoms keep their numbers in the clean stack, but for added ones and the site's own H, which follow those, and z runs across the layers. Each near atom is given in one periodic image, so a bond may cross the cell's edge. An IAO charge is an atom's charge in our DFT code's intrinsic atomic orbitals.", "bonds_in_HSE06": {"broken": ["Al135–Al179", "H248–H249"], "formed": ["Al113–H249", "Al135–H248", "Al179–H248", "Al184–H249"]}, "barrier_eV": {"HSE06": 0.14, "HISS": 0.18, "r²SCAN": 0.11, "r²SCAN+rVV10": 0.14, "RPBE": 0.16}, "reverse_barrier_eV": {"HSE06": 1.78, "HISS": 1.93, "r²SCAN": 1.87, "r²SCAN+rVV10": 1.87, "RPBE": 1.74}, "reaction_energy_eV": {"HSE06": -1.64, "HISS": -1.75, "r²SCAN": -1.76, "r²SCAN+rVV10": -1.74, "RPBE": -1.58}, "eV over the neutral site alone and H₂ in the gas": {"start": {"HSE06": 0.67, "HISS": 0.57, "r²SCAN": 0.65, "r²SCAN+rVV10": 0.56, "RPBE": 1.08}, "top": {"HSE06": 0.81, "HISS": 0.76, "r²SCAN": 0.77, "r²SCAN+rVV10": 0.69, "RPBE": 1.25}, "end": {"HSE06": -0.97, "HISS": -1.17, "r²SCAN": -1.11, "r²SCAN+rVV10": -1.18, "RPBE": -0.5}}, "agreement_of_the_functionals": {"spread_of_the_barrier": "0.07 eV, or 50% of HSE06's barrier", "all_give_the_reaction_energy_one_sign": true}, "paths": {"HSE06": {"distance_along_it_angstrom": [0.0, 1.42, 2.58, 3.79, 5.09, 6.68, 7.52], "uncorrected_energy_eV": [0.0, 0.0, -0.06, 0.05, 0.14, -1.6, -1.64], "lengths_angstrom": {"Al113–H249": [2.82, 3.18, 2.73, 2.21, 1.84, 1.77, 1.78], "Al135–Al179": [2.51, 2.5, 2.49, 2.48, 2.51, 2.95, 2.96], "Al135–H248": [4.19, 3.83, 3.39, 3.06, 2.33, 1.64, 1.64], "Al179–H248": [2.46, 2.6, 2.39, 2.27, 1.97, 1.59, 1.59], "Al184–H248": [3.29, 2.63, 2.45, 2.5, 2.59, 3.02, 3.17], "Al184–H249": [2.82, 2.6, 2.73, 2.8, 2.61, 1.95, 1.86], "H248–H249": [0.75, 0.75, 0.75, 0.77, 0.88, 2.02, 2.08]}}, "r²SCAN": {"distance_along_it_angstrom": [0.0, 1.02, 2.09, 3.25, 4.22, 5.3, 6.16], "uncorrected_energy_eV": [0.0, 0.06, 0.09, 0.11, -1.03, -1.71, -1.76], "lengths_angstrom": {"O110–Al122": [2.82, 2.87, 2.87, 2.82, 2.79, 2.58, 2.19], "Al113–H249": [2.85, 3.01, 2.25, 1.86, 1.64, 1.77, 1.78], "Al135–Al179": [2.52, 2.51, 2.48, 2.5, 2.71, 2.94, 2.96], "Al135–H248": [4.27, 3.72, 3.14, 2.45, 1.72, 1.63, 1.63], "Al179–H248": [2.49, 2.39, 2.22, 2.01, 1.64, 1.59, 1.59], "Al184–H248": [3.35, 2.63, 2.47, 2.57, 2.72, 3.07, 3.16], "Al184–H249": [2.88, 2.68, 2.78, 2.63, 2.54, 1.9, 1.85], "H248–H249": [0.74, 0.75, 0.77, 0.85, 1.66, 2.05, 2.08]}}}, "hydrogen's_vibrations_in_r²SCAN": {"moving_atoms_with_all_others_held": ["H248", "H249"], "harmonic_modes_per_cm": {"start": [312, 385, 531, 579, 699, 4317], "top": ["221i", 450, 803, 1106, 1234, 2665], "end": [603, 774, 957, 1162, 1459, 2201], "H₂ in the gas": [4437]}, "zero_point_energy_to_add_eV": {"barrier": {"H": -0.035, "D": -0.025}, "top_over_H₂_in_the_gas": {"H": 0.11, "D": 0.08}, "reverse_barrier": {"H": -0.056, "D": -0.039}, "reaction_energy": {"H": 0.021, "D": 0.015}}}, "rates": {"about": "Estimates as (kT/h) exp(−barrier/kT), with any zero-point term above, and with no entropy or tunnelling. They are for atoms that already lie as at that end, so the supply of a reactant isn't in them. A barrier under 0.15 eV has none, nor has a path with no top between its ends, or an end that is held or that lies over a dip. The isotope ratio is from the harmonic partition functions of the modes above. An error of 0.1 eV is a factor of 18 at 125 °C, and of 6 at 400 °C.", "reverse at 125 °C": {"log10_per_second": {"HSE06": -8.9, "HISS": -10.8, "r²SCAN": -10.0, "r²SCAN+rVV10": -10.0, "RPBE": -8.4}, "spread_in_decades": 2.4, "rate_over_that_with_D_for_every_moving_H": 1.6}, "reverse at 400 °C": {"log10_per_second": {"HSE06": 0.2, "HISS": -0.9, "r²SCAN": -0.4, "r²SCAN+rVV10": -0.4, "RPBE": 0.5}, "spread_in_decades": 1.4, "rate_over_that_with_D_for_every_moving_H": 1.4}}, "electrons_in_HSE06": {"gap of In₀.₅Ga₀.₅As, eV": 0.52, "start": {"iao_charges": {"H248": 0.03, "H249": 0.01, "Al179": 0.84, "Al135": 0.63, "Al113": 0.97, "Al184": 1.34}}, "top": {"iao_charges": {"H248": 0.04, "H249": -0.07, "Al179": 0.9, "Al135": 0.64, "Al113": 0.95, "Al184": 1.37}}, "end": {"iao_charges": {"H248": -0.26, "H249": -0.29, "Al179": 1.22, "Al135": 0.91, "Al113": 0.98, "Al184": 1.29}}}, "ends_in_HSE06": {"start": [{"atom": "H248", "bonds_angstrom": {"H249": 0.747}}, {"atom": "H249", "bonds_angstrom": {"H248": 0.747}}, {"atom": "Al179", "bonds_angstrom": {"O201": 1.698, "O148": 1.848, "O172": 1.98, "Al135": 2.506}, "bond_angles_degrees": [81.1, 100.0, 102.1, 107.3, 121.2, 131.3]}, {"atom": "Al135", "bonds_angstrom": {"O153": 1.817, "O128": 1.865, "As98": 2.364, "Al179": 2.506}, "bond_angles_degrees": [88.5, 89.8, 94.7, 105.8, 128.1, 138.9]}, {"atom": "Al113", "bonds_angstrom": {"O222": 1.719, "O186": 1.782, "As97": 2.344}, "bond_angles_degrees": [98.1, 113.7, 138.8]}, {"atom": "Al184", "bonds_angstrom": {"O215": 1.717, "O187": 1.756, "O172": 1.764, "O221": 1.825}, "bond_angles_degrees": [90.1, 90.8, 96.1, 109.0, 129.4, 130.9]}], "end": [{"atom": "H248", "bonds_angstrom": {"Al179": 1.595, "Al135": 1.638}, "bond_angles_degrees": [132.5]}, {"atom": "H249", "bonds_angstrom": {"Al113": 1.785, "Al184": 1.865}, "bond_angles_degrees": [164.0]}, {"atom": "Al179", "bonds_angstrom": {"H248": 1.595, "O201": 1.674, "O148": 1.792, "O172": 1.828}, "bond_angles_degrees": [86.2, 106.0, 108.4, 114.6, 117.9, 123.1]}, {"atom": "Al135", "bonds_angstrom": {"H248": 1.638, "O128": 1.808, "O153": 1.812, "As98": 2.309}, "bond_angles_degrees": [89.4, 95.5, 96.8, 101.2, 112.6, 152.0]}, {"atom": "Al113", "bonds_angstrom": {"O222": 1.721, "H249": 1.785, "O186": 1.812, "As97": 2.446}, "bond_angles_degrees": [97.3, 99.3, 100.3, 100.9, 121.9, 129.8]}, {"atom": "Al184", "bonds_angstrom": {"O215": 1.747, "O187": 1.781, "O172": 1.802, "H249": 1.865, "O221": 1.903}}]}, "near_atoms_in_HSE06_angstrom": {"start": {"H249": [0.59, -0.97, 1.01], "H248": [0.95, -1.26, 0.42], "Al113": [-0.8, -0.89, -1.45], "O222": [-1.34, -1.97, -0.22], "O187": [-0.77, 0.92, 2.15], "O186": [-2.1, 0.33, -1.3], "Al179": [2.37, 0.49, -0.56], "Al184": [0.74, 1.74, 1.76], "O201": [2.57, -1.15, -0.95], "O172": [2.32, 1.1, 1.32], "Al135": [1.13, 2.33, -1.74], "O153": [-0.53, 2.97, -1.38], "Al162": [-2.13, 2.12, -1.31], "O239": [1.5, -1.02, 3.01], "O215": [0.02, 3.25, 1.36], "As97": [0.17, -0.98, -3.58], "Al190": [-1.54, -3.02, 1.12], "Al223": [-3.53, -0.54, -0.64], "Al230": [-1.8, 3.39, 1.44], "O221": [1.2, 1.75, 3.52], "O128": [1.83, 3.69, -0.67], "Al194": [-0.53, 0.8, 4.08], "Al200": [0.15, 4.25, -0.17], "Al109": [2.61, 0.38, 3.3], "O232": [2.67, -3.23, 0.83], "Al199": [2.73, -2.31, 2.42], "O148": [4.05, 1.24, -0.47], "Al117": [3.61, -2.44, -0.54], "Al213": [4.1, 1.75, 1.27], "As98": [2.61, 2.13, -3.57], "O220": [5.11, -1.39, -0.19], "Al236": [5.4, 0.19, -0.98]}, "top, those over 0.1 Å from the start": {"H249": [0.0, 0.0, 0.0], "H248": [0.47, 0.56, -0.49], "O201": [2.46, -1.15, -0.83], "As97": [0.22, -0.88, -3.51], "As98": [2.68, 2.19, -3.63]}, "end, those over 0.1 Å from the start": {"H249": [0.19, 0.34, 0.17], "H248": [1.32, 1.1, -1.4], "Al113": [-0.6, -0.69, -1.05], "O222": [-1.22, -1.94, -0.04], "O187": [-0.95, 0.73, 2.35], "Al179": [2.43, 0.42, -0.47], "Al184": [0.55, 1.4, 1.67], "O201": [2.37, -1.22, -0.8], "O172": [2.27, 1.11, 1.22], "Al135": [1.19, 2.61, -2.03], "O239": [1.44, -1.08, 2.93], "O215": [-0.08, 2.98, 1.3], "As97": [0.19, -0.79, -3.36], "O221": [1.14, 1.64, 3.46], "Al194": [-0.66, 0.76, 4.16], "Al200": [0.14, 4.12, -0.11], "Al117": [3.49, -2.51, -0.62], "As98": [2.73, 2.27, -3.72], "O220": [5.0, -1.4, -0.31]}}, "run_times": ["r²SCAN relaxation in our DFT code (247 atoms): 162 s on 16 vCPUs (AMD EPYC).", "r²SCAN single point with a search for lower states in our DFT code, 5 runs (246 to 248 atoms): 107 to 240 s each on 32 vCPUs (AMD EPYC).", "sketches of the reaction's routes from a model of springs: 6 s on 2 vCPUs (AMD EPYC).", "searches for saddles and their ends with a learned potential, and not DFT (248 atoms): 50 s on one shared H100.", "r²SCAN single point in our DFT code, 2 runs (248 atoms): 107 to 129 s each on 16 vCPUs (AMD EPYC, Intel Xeon).", "r²SCAN relaxation of a reaction's end in our DFT code, 3 runs (246 to 248 atoms): 143 to 405 s each on 16 vCPUs (AMD EPYC, Intel Xeon).", "r²SCAN elastic band in our DFT code (248 atoms): 1,139 s on 32 vCPUs (AMD EPYC 9755).", "HSE06 relaxation in our DFT code (247 atoms): 280 s on 32 vCPUs (AMD EPYC).", "HSE06 single point with a search for lower states in our DFT code (247 atoms): 54 s on one H200.", "HSE06 relaxation of a reaction's end in our DFT code (248 atoms): 454 s on 32 vCPUs (Intel Xeon).", "HSE06 relaxation of a reaction's end in our DFT code, 2 runs (246 to 248 atoms): 21 to 26 s each on one H100.", "HSE06 elastic band in our DFT code (248 atoms): 265 s on one H100.", "HSE06 single point with a search for lower states in our DFT code, 4 runs (246 to 248 atoms): 53 to 59 s each on one H100.", "HISS single point with a search for lower states in our DFT code, 4 runs (246 to 248 atoms): 68 to 73 s each on one H100.", "HISS single point with a search for lower states in our DFT code (247 atoms): 81 s on one H200.", "RPBE single point with a search for lower states in our DFT code, 5 runs (246 to 248 atoms): 78 to 181 s each on 32 vCPUs (AMD EPYC, Intel Xeon).", "r²SCAN+rVV10 single point with a search for lower states in our DFT code, 5 runs (246 to 248 atoms): 88 to 196 s each on 32 vCPUs (AMD EPYC).", "r²SCAN displacements of hydrogen in our DFT code, 3 runs (248 atoms): 516 to 1,501 s each on 16 vCPUs (AMD EPYC, Intel Xeon)."]}